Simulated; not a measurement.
{"formula": "Ce8MnS17", "space_group": "C2/m", "property": "electric field gradients and quadrupole couplings", "method": {"name": "r²SCAN", "program": "dft", "known_error": "In our tests on 74 crystals, none a known magnet or with a U, 83 quadrupole couplings lay typically 10% from the measured ones, but small ones can be far off, and in four salts with nearly degenerate d orbitals Fe's Mössbauer splittings were mostly 1.6 to 3 times too large."}, "notes": ["The gradients are for atoms at rest. Vzz is the tensor's principal value of largest size. A coupling is the size of eQVzz/h, for the isotope's tabulated quadrupole moment Q (Stone, IAEA, INDC(NDS)-0833, 2021). A site's number counts its element's sites in the structure's order.", "Spin–orbit coupling is left out, which can move the gradients at and beside Ce. In our tests it moved some heavy elements' by next to nothing, and Bi's in Bi₂Se₃ by over half.", "The gradients are those of the magnetic state, whose order, uneven filling of the orbitals or slight distortion can give a site a gradient or an asymmetry that the structure's symmetry forbids. Where it makes a site's atoms differ, the largest is given. An NQR line leaves out the hyperfine field of that order, which would split it.", "The remaining notes are on the crystal's structure and ground state.", "r²SCAN leaves the 4f electron of trivalent Ce at the Fermi level, which can make an insulator a metal. A partly filled 4f shell has several states in r²SCAN, and a calculation can end in one that is up to 0.1 eV per atom above the lowest.", "Without a U, r²SCAN can turn an insulating sulfide or selenide with moments into a metal, as r²SCAN did GaV₄S₈ in our tests, though most such metals had no gap in HSE06 either.", "r²SCAN can give a metal moments that are too large, or that the real one lacks, and can choose the wrong order."], "caution": "Some of these results are doubtful; see the notes after them.", "values": {"sites": {"Ce1": {"Vzz_1e21_V_per_m2": null}, "Ce2": {"Vzz_1e21_V_per_m2": null}, "Ce3": {"Vzz_1e21_V_per_m2": null}, "Mn": {"Vzz_1e21_V_per_m2": 0.87, "asymmetry": 0.32, "Vzz_axis": "along b", "isotope": "55Mn", "quadrupole_coupling_size_MHz": 6.91, "highest_NQR_line_MHz": 2.03}, "S1": {"Vzz_1e21_V_per_m2": -0.92, "asymmetry": 0.2, "isotope": "33S", "quadrupole_coupling_size_MHz": 1.55, "highest_NQR_line_MHz": 0.779}, "S2": {"Vzz_1e21_V_per_m2": 4.42, "asymmetry": 0.17, "isotope": "33S", "quadrupole_coupling_size_MHz": 7.42, "highest_NQR_line_MHz": 3.72}, "S3": {"Vzz_1e21_V_per_m2": -0.91, "asymmetry": 0.82, "isotope": "33S", "quadrupole_coupling_size_MHz": 1.53, "highest_NQR_line_MHz": 0.848}, "S4": {"Vzz_1e21_V_per_m2": -0.42, "asymmetry": 0.25, "isotope": "33S", "quadrupole_coupling_size_MHz": 0.698, "highest_NQR_line_MHz": 0.352}, "S5": {"Vzz_1e21_V_per_m2": -1.2, "asymmetry": 0.7, "isotope": "33S", "quadrupole_coupling_size_MHz": 2.01, "highest_NQR_line_MHz": 1.08}, "S6": {"Vzz_1e21_V_per_m2": 0.42, "asymmetry": 0.81, "isotope": "33S", "quadrupole_coupling_size_MHz": 0.699, "highest_NQR_line_MHz": 0.386}, "S7": {"Vzz_1e21_V_per_m2": 5.02, "asymmetry": 0.36, "isotope": "33S", "quadrupole_coupling_size_MHz": 8.42, "highest_NQR_line_MHz": 4.3}}}, "structure": {"cell": {"a": 13.414, "b": 8.525, "c": 10.531, "beta": 101}, "sites": [["Ce", "4i", 0.2059, 0, 0.4551], ["Ce", "4i", 0.3166, 0, 0.9749], ["Ce", "8j", 0.0595, 0.246, 0.7047], ["Mn", "2a", 0, 0, 0], ["S", "2c", 0, 0, 0.5], ["S", "4i", 0.0552, 0, 0.2239], ["S", "4i", 0.2084, 0, 0.7183], ["S", "4i", 0.3018, 0, 0.2435], ["S", "4i", 0.4799, 0, 0.8286], ["S", "8j", 0.1269, 0.3029, 0.4672], ["S", "8j", 0.1316, 0.1896, 0.9692]], "relaxed_in": "r²SCAN", "starting_structure": "a guess, made by putting other elements into another crystal's structure, and relaxing or resizing it with learned potentials"}, "ground_state": {"method": "r²SCAN", "program": "dft", "energy_above_hull_meV_per_atom": 23, "magnetic_order": "ferromagnetic"}, "notes_on_the_results": {"notes": ["In 10²¹ V/m², Vzz comes out as −2.75 (asymmetry 0.99) at Ce1, −4.67 (asymmetry 0.72) at Ce2 and +4.39 (asymmetry 0.70) at Ce3. That isn't given as a value, since the f shell may be partly filled, and this calculation can't be relied on for which of its orbitals are filled.", "By Löwdin's projections, Mn's d orbitals hold 5.35 electrons, and dxy + dx²−y² − (dxz + dyz)/2 − dz² is −0.03, with z along the axis of Vzz. These counts move charge from anions to cations, so they compare only between sites with like neighbours, and to about 0.03 electron. A positive imbalance makes Vzz more positive, but uneven p orbitals, which aren't counted, often outweigh it.", "At S1, S2, S3, S4, S5, S6 and S7, a coarser mesh of k-points may change the gradient by up to a quarter, or by 0.04 × 10²¹ V/m² where it is small.", "Where the asymmetry is near 1, Vzz's sign and axis say little."]}, "run_times": {"this_property": ["r²SCAN single point with electric field gradients, 2 runs (26 atoms, spin-polarised): 3.2 min (192 k-points) and 4.3 min (90 k-points) on 16 vCPUs.", "r²SCAN single point (26 atoms, 256 k-points, spin-polarised): 13 min on 16 vCPUs (Intel Xeon).", "Together these used 5.4 vCPU-hours."]}}